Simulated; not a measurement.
{"formula": "C14H16O8S", "space_group": "P2_1", "property": "orbital make-up of the electronic states", "method": {"name": "r²SCAN+rVV10, with Löwdin's projections of the states", "program": "our DFT code", "known_error": "In our tests on 61 crystals, our DFT code and VASP agreed within 0.05 eV on a centre and 1 point on a share nine times in ten, but another choice of orbitals often changes a share by 10 to 60% of itself, and typically moves a centre by 0.1 eV, or by 0.3 for an early metal's d and 0.7 for a metal's p."}, "notes": ["Our DFT code projects the states on free atoms' orbitals, made orthogonal by Löwdin's method, and our own script averages over energy, so counts and shares are approximate.", "A shell's centre is the mean energy of the middle 80% of its filled states, over all its element's atoms, and its marks are the means around their 10% and 90% points. Its count includes its share of the bonds, so a formally empty shell has one too.", "What a shell has below the lowest energy that is counted, as in the 2s bands of N, O and F, is left out, so its count can be short.", "Energies are from the valence-band top, and states are counted down to −12 eV. A shell may have gaps between its marks, so its centre is a mean and needn't be a level. Weight in a distant band can pull a mark far out, and the centre too.", "The shares of the highest filled and the lowest empty state are means over any states that are degenerate with them. Those within 0.3 eV can differ, since a flatter band nearby can outweigh that state.", "The rest of the states lies in shells that aren't named, such as most elements' outer s, or in no orbital, as between the atoms.", "The remaining notes are on the crystal's structure and ground state.", "In a crystal of molecules, the gap in r²SCAN+rVV10 was typically 35 to 45% narrower than by G₀W₀ in our tests."], "values": {"filled_shells": {"C 2p": {"electrons_per_atom": 2.7, "centre_eV": -4.55, "lower_mark_eV": -8.7, "upper_mark_eV": -1.0}, "H 1s": {"electrons_per_atom": 0.6, "centre_eV": -4.79, "lower_mark_eV": -8.9, "upper_mark_eV": -2.2}, "O 2p": {"electrons_per_atom": 4.5, "centre_eV": -3.6, "lower_mark_eV": -7.6, "upper_mark_eV": -1.0}, "S 3p": {"electrons_per_atom": 1.4, "centre_eV": -6.79, "lower_mark_eV": -9.8, "upper_mark_eV": -3.5}}, "shares_within_0.3_eV_of_the_valence_band_top_percent": {"C 2p": 64, "O 2p": 32, "H 1s": 3, "the rest": 2}, "shares_within_0.3_eV_of_the_conduction_band_bottom_percent": {"C 2p": 77, "O 2p": 7, "S 3p": 6, "H 1s": 4, "the rest": 7}, "shares_of_the_highest_filled_state_percent": {"C 2p": 69, "O 2p": 26, "H 1s": 3, "the rest": 1}, "shares_of_the_lowest_empty_state_percent": {"C 2p": 78, "O 2p": 6, "S 3p": 5, "H 1s": 3, "the rest": 7}}, "structure": {"cell": {"a": 5.319, "b": 10.854, "c": 12.792, "beta": 101.14}, "sites": [["C", "2a", 0.0312, 0, 0.1579], ["C", "2a", 0.0396, 0.1592, 0.0162], ["C", "2a", 0.1307, 0.8898, 0.6549], ["C", "2a", 0.1183, 0.8921, 0.2108], ["C", "2a", 0.1371, 0.384, 0.4113], ["C", "2a", 0.1415, 0.0448, 0.0748], ["C", "2a", 0.1704, 0.264, 0.4777], ["C", "2a", 0.2698, 0.156, 0.4237], ["C", "2a", 0.2774, 0.4429, 0.5861], ["C", "2a", 0.32, 0.8292, 0.1803], ["C", "2a", 0.3447, 0.9798, 0.0461], ["C", "2a", 0.3564, 0.3094, 0.5774], ["C", "2a", 0.399, 0.8021, 0.8038], ["C", "2a", 0.4354, 0.8724, 0.0987], ["H", "2a", 0.0285, 0.8556, 0.2733], ["H", "2a", 0.0685, 0.6614, 0.4615], ["H", "2a", 0.1278, 0.5484, 0.819], ["H", "2a", 0.0873, 0.2415, 0.0657], ["H", "2a", 0.1148, 0.1702, 0.9433], ["H", "2a", 0.169, 0.6556, 0.0056], ["H", "2a", 0.1361, 0.1318, 0.3509], ["H", "2a", 0.2838, 0.3941, 0.363], ["H", "2a", 0.2916, 0.0769, 0.4776], ["H", "2a", 0.3713, 0.763, 0.8789], ["H", "2a", 0.4292, 0.0134, 0.9809], ["H", "2a", 0.4072, 0.322, 0.9235], ["H", "2a", 0.4567, 0.1777, 0.4054], ["H", "2a", 0.4998, 0.8898, 0.8163], ["H", "2a", 0.5016, 0.737, 0.7624], ["H", "2a", 0.4448, 0.8053, 0.4344], ["O", "2a", 0.0709, 0.7418, 0.4946], ["O", "2a", 0.1443, 0.8207, 0.742], ["O", "2a", 0.1661, 0.483, 0.488], ["O", "2a", 0.2484, 0.6449, 0.3022], ["O", "2a", 0.3072, 0.9442, 0.6296], ["O", "2a", 0.3035, 0.5072, 0.6636], ["O", "2a", 0.3202, 0.2401, 0.6679], ["O", "2a", 0.4507, 0.1181, 0.8234], ["S", "2a", 0.4356, 0.6938, 0.2466]], "relaxed_in": "r²SCAN+rVV10", "starting_structure": "a measured one from the Crystallography Open Database"}, "ground_state": {"method": "r²SCAN+rVV10", "program": "our DFT code", "energy_above_hull_meV_per_atom": 237, "magnetic_order": "none"}, "notes_on_the_results": {"notes": ["The remaining notes are on the crystal's structure and ground state.", "Its volume ends 6% smaller than in the measured structure from which it began. The calculation leaves out thermal and zero-point expansion."]}, "run_times": {"this_property": ["Our DFT code, r²SCAN+rVV10 single point with density of states (78 atoms, 45 k-points, 275-point k-mesh for the density of states): 5.9 min on 16 vCPUs (Intel Xeon)."]}}